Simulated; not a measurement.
{"formula": "K3Ta(O2)4", "space_group": "I-42m", "property": "Seebeck coefficient against doping and temperature", "of": {"carriers": "electrons"}, "method": {"name": "Boltzmann equation at a constant relaxation time, on HSE06's bands with spin–orbit coupling", "program": "The DFT code and BoltzTraP2 26.3.1", "known_error": "In our only tests with gaps over 1 eV in r²SCAN, on three oxides and TiCoSb, whose gaps reach 2.2 eV, it fell short of all 14 measured coefficients, typically by a third. Our tests had bands that were fitted to HSE06's levels at fewer k-points."}, "notes": ["Each mass is that of one parabolic band with as many electrons and the same conductivity or Seebeck coefficient.", "The values without an axis are for grains of all orientations side by side.", "While one sign of carrier conducts, the coefficient depends on how the relaxation time changes with energy, and not on its length. The second set of values has scattering in proportion to the density of states, which in doped crystals missed measurements by more, nearly always falling short, and sometimes had the wrong sign.", "Doping only moves the Fermi level in the static crystal's bands, which is crude at 10²¹ per cm³. Phonon drag and polarons are left out, and whether the crystal can be so doped or so heated isn't calculated.", "The remaining notes are on the crystal's structure and ground state.", "In a wide-gap oxide of Ti, V, Nb, Ta, Mo or W, the gap in r²SCAN is typically 0 to 15% below the measured edge of absorption, by our tests."], "values": {"net_doping_per_cm3": [1e+18, 1e+19, 1e+20, 1e+21], "seebeck_coefficient_microvolt_per_K": {"300 K": [-590, -393, -206, -90], "600 K": [-712, -514, -320, -156], "900 K": [-780, -582, -385, -201]}, "seebeck_coefficient_with_scattering_by_density_of_states_microvolt_per_K": {"300 K": [-529, -332, -146, -15], "600 K": [-624, -426, -231, -63], "900 K": [-693, -494, -298, -118]}, "seebeck_coefficient_by_axis_microvolt_per_K": {"a": {"300 K": [-588, -391, -204, -80], "600 K": [-700, -502, -308, -140], "900 K": [-763, -564, -368, -182]}, "c": {"300 K": [-594, -398, -214, -119], "600 K": [-747, -549, -356, -194], "900 K": [-820, -622, -425, -239]}}, "conductivity_over_relaxation_time_1e18_per_ohm_m_s": {"300 K": [0.013, 0.13, 1.2, 9.9], "600 K": [0.01, 0.1, 0.98, 8.2], "900 K": [0.0074, 0.074, 0.73, 6.5]}, "conductivity_over_relaxation_time_by_axis_1e18_per_ohm_m_s": {"a": {"300 K": [0.015, 0.15, 1.5, 11], "600 K": [0.011, 0.11, 1.1, 8.8], "900 K": [0.0078, 0.078, 0.77, 6.5]}, "c": {"300 K": [0.0081, 0.081, 0.78, 7.5], "600 K": [0.0075, 0.075, 0.74, 7.2], "900 K": [0.0067, 0.067, 0.66, 6.4]}}, "fermi_level_above_the_conduction_band_bottom_eV": {"300 K": [-0.11, -0.05, 0.02, 0.14], "600 K": [-0.29, -0.17, -0.05, 0.1], "900 K": [-0.51, -0.33, -0.15, 0.04]}, "conductivity_mass_in_electron_masses": {"300 K": [2.2, 2.2, 2.3, 2.8], "600 K": [2.8, 2.8, 2.9, 3.4], "900 K": [3.8, 3.8, 3.8, 4.4]}, "seebeck_mass_in_electron_masses": {"300 K": [2.1, 2.1, 2.2, 3.2], "600 K": [2.7, 2.7, 2.8, 3.2], "900 K": [3.1, 3.1, 3.1, 3.2]}, "highest_power_factor_over_relaxation_time_1e10_W_per_m_K2_s": {"300 K": 8.0, "600 K": 20, "900 K": 26}, "doping_at_that_power_factor_per_cm3": {"300 K": 1e+21, "600 K": 1e+21, "900 K": 1e+21}, "seebeck_coefficient_at_that_power_factor_microvolt_per_K": {"300 K": -90, "600 K": -156, "900 K": -201}, "with_a_coefficient_of_at_least_100_microvolt_per_K": {"highest_power_factor_over_relaxation_time_1e10_W_per_m_K2_s": {"300 K": 7.2}, "doping_at_that_power_factor_per_cm3": {"300 K": 7e+20}, "seebeck_coefficient_at_that_power_factor_microvolt_per_K": {"300 K": -100}}, "gap_of_these_bands_eV": 5.45}, "structure": {"cell": {"a": 6.811, "c": 7.763}, "sites": [["K", "2a", 0, 0, 0], ["K", "4d", 0, 0.5, 0.25], ["Ta", "2b", 0, 0, 0.5], ["O", "8i", 0.1399, 0.1399, 0.3095], ["O", "8i", 0.2127, 0.2127, 0.4796]], "relaxed_in": "r²SCAN", "starting_structure": "a calculated one from the Materials Project"}, "ground_state": {"method": "r²SCAN", "program": "dft", "energy_above_hull_meV_per_atom": 122, "magnetic_order": "none"}, "notes_on_the_results": {"notes": ["HSE06's levels were calculated at every k-point. A rough fit to them, from r²SCAN's bands, served only to choose the first of those k-points.", "The bands have a gap of 5.45 eV, against a gap of 3.95 eV in r²SCAN with spin–orbit coupling.", "Within 0.3 eV of their bottom, the conduction bands have minima at the zone-boundary point k = (0, 0, 1) (one valley) and at a point near k = (0, 0, 0.71) (2 valleys, 0.14 eV higher). Here k is in the reciprocal axes of the conventional cell. Valleys with a barrier of under 15 meV between them count as one. Where two bands cross, the interpolation can make the crossing look like a valley.", "The sums count the calculated bands' states within 1.2 eV of the band edges, with BoltzTraP2's limit on the Fermi function's argument (fd._FD_XMAX) set to 60. For the second set, our script finds the mean squared velocity at each energy in bins of 0.005 meV, on up to eight randomly shifted k-meshes.", "BoltzTraP2 interpolated the bands from 56 k-points that symmetry leaves distinct, and misses further points near the edges by about 1 meV. As a check, the sums were repeated with those further points in the interpolation, with other random shifts. That changes the given tables of Seebeck coefficients and conductivities by 7% or less, with a coefficient's size taken as at least 86 μV/K and at most 500.", "The highest power factor is sought among the dopings of 10¹⁷ to 10²¹ per cm³ that give the coefficient the carriers' own sign, and leave the Fermi level within 0.5 eV of the gap. At 300, 600 and 900 K it is still rising at one of those limits. At 300 K its coefficient is under 100 μV/K in size, so the carriers' own conduction of heat would leave a poor thermoelectric."]}, "run_times": {"this_property": ["r²SCAN+SOC single point with band energies, 5 runs (12 atoms, 75 k-points): from 9 s (bands at 6 k-points) to 36 s (bands at 80 k-points) on 16 vCPUs (Intel Xeon), summing to 86 s.", "Gaussian-process model of a hybrid's correction to the bands, 5 runs: 1 to 5 s each on 4 vCPUs (AMD EPYC), summing to 13 s.", "HSE06+SOC single point with band energies, 4 runs (12 atoms, 3×3×3 k-mesh, light settings): from 80 s to 3.6 min (both of those: bands at 16 k-points) on 16 vCPUs (Intel Xeon), summing to 9.2 min.", "HSE06+SOC single point with band energies (12 atoms, 3×3×3 k-mesh, bands at 133 k-points, light settings): 19 min on 16 vCPUs (Intel Xeon).", "BoltzTraP2, band interpolation and Boltzmann transport, 2 runs (12 atoms, 18 bands): 39 s (56 irreducible k-points) and 44 s (96 irreducible k-points) on 4 vCPUs (AMD EPYC).", "BoltzTraP2, band interpolation and search for valleys (12 atoms, 18 bands, 56 irreducible k-points): 4 s on 4 vCPUs (AMD EPYC).", "Together these used 8.0 vCPU-hours."]}}